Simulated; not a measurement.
{"formula": "HoPdZn", "space_group": "P-62m", "property": "plasma frequency and Fermi velocity", "method": {"name": "r²SCAN", "program": "Our DFT code and BoltzTraP2 26.3.1", "known_error": "In our tests on 28 metals, its plasma frequencies missed the measured ones by 13% in the median and were mostly too high, most of all in the magnets Fe and FeSn, at 1.7 and 2.6 times the measured."}, "notes": ["BoltzTraP2 interpolated the bands from 666 irreducible k-points. The sums over the Fermi surface are at 300 K, without spin–orbit coupling. The plasma frequency is Drude's, unscreened. All electrons are taken to have one mean free path λ, which isn't calculated. Correlations that make electrons heavier are left out.", "The remaining notes are on the crystal's structure and ground state.", "A real form can lie above another if it is made at high pressure or temperature. DFT can also misrank two forms, as r²SCAN puts rutile above anatase, and hcp Co above bcc.", "Ho is calculated as trivalent, with its 4f electrons held in the core, so their moment and levels are left out. Its PAW file is pslibrary's, regenerated with an added f projector that was set by agreement with VASP."], "caution": "The crystal's structure or ground state is in some doubt; see the notes after the results.", "values": {"plasma_frequency_eV": 3.84, "rms_fermi_velocity_1e5_m_per_s": 3.91, "resistivity_times_mean_free_path_1e-16_ohm_m2": 14.6, "lowest_plasma_frequency_eV": 3.24, "highest_plasma_frequency_eV": 4.83, "resistivity_times_mean_free_path_along_best_axis_1e-16_ohm_m2": 9.33, "resistivity_times_mean_free_path_along_worst_axis_1e-16_ohm_m2": 20.4}, "structure": {"cell": {"a": 7.216, "c": 3.809}, "sites": [["Ho", "3f", 0.4049, 0, 0], ["Pd", "1a", 0, 0, 0], ["Pd", "2d", "1/3", "2/3", 0.5], ["Zn", "3g", 0.7491, 0, 0.5]], "relaxed_in": "r²SCAN", "starting_structure": "a calculated one from the Materials Project"}, "ground_state": {"method": "r²SCAN", "program": "our DFT code", "energy_above_hull_meV_per_atom": 13, "magnetic_order_without_4f_moments": "none"}, "notes_on_the_results": {"notes": ["The plasma frequency is 3.24 eV in the ab plane and 4.83 along c, with a root mean square of 3.84. On their own k-mesh, these sums have 0.71 states per eV and atom at the Fermi level.", "The resistivity times λ is 20.4 × 10⁻¹⁶ Ω m² in the ab plane and 9.33 along c, with a harmonic mean of 14.6.", "The remaining notes are on the crystal's structure and ground state.", "The crystal lies 13 meV per atom above another structure of this formula, one built by analogy with a form of YPdZn, in space group Pnma."]}, "run_times": {"this_property": ["Our DFT code, r²SCAN single point with band energies, 2 runs (9 atoms, 360 k-points): 27 s (bands at 56 k-points) and 35 s (bands at 108 k-points) on 4 vCPUs (AMD EPYC).", "Our DFT code, r²SCAN single point with band energies, 5 runs (9 atoms, 360 k-points): from 18 s (bands at 320 k-points) to 26 s (bands at 666 k-points) on 16 vCPUs (AMD EPYC), summing to 1.7 min.", "BoltzTraP2, band interpolation and Boltzmann transport, 4 runs (9 atoms, 6 bands): from 5 s (56 irreducible k-points) to 8 s (666 irreducible k-points) on 4 vCPUs (AMD EPYC), summing to 25 s.", "Together these used 33 vCPU-minutes."]}}